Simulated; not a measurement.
{"formula": "Pu2Br5", "space_group": "P2_1/m", "property": "magnetic ground state among collinear orders", "method": {"name": "r²SCAN+rVV10", "program": "dft", "known_error": "On compounds of Ce, Yb and the actinides in our tests, it told rightly whether a magnet has a net moment or is an antiferromagnet in 29 of 41, and gave moments to 30 of 43 that have no magnetic order."}, "notes": ["The moments are spins alone, and a site's is that within a sphere whose radius is about 0.4 of its atom's shortest bond.", "A label such as Pu1 counts that element's sites, in the structure's order.", "The values with spin–orbit coupling rest on a further run, with no atom moved and the spins started along c. All the others leave it out. A small change in an actinide's spin doesn't show that the coupling matters little.", "The polarisation is averaged over about 0.1 eV.", "A partly filled 5f shell has several states in r²SCAN, and a calculation can end in one that is up to 0.1 eV per atom above the lowest, with another gap and another ranking of the magnetic orders. In our tests, r²SCAN's volumes for metals with moments on plutonium ran from 6% too small to 10% too large. In our tests, r²SCAN put plutonium's dihalides, Pu₂Cl₅ and Pu₂Br₅ 50 to 150 meV per atom below mixtures of the metal and the trihalide. That is doubtful, since a study of the phase diagram of Pu and PuCl₃ found no lower chloride (Los Alamos report LADC-5728).", "The moments on plutonium are the spins alone, without the orbital moment, which opposes the spin and is usually as large or larger. The real moments on plutonium, and their order, may be quite different, and in many such metals they vanish. With five 5f electrons plutonium's real moment is about 1 μB at most, and with six it is zero, so a larger spin here doesn't mean a larger real moment.", "Without a U, r²SCAN+rVV10 can turn an insulating oxide or halide with moments into a metal.", "r²SCAN+rVV10 can give a metal moments that are too large, or that the real one lacks, and can choose the wrong order."], "caution": "Some of these results are doubtful; see the notes after them.", "structure": {"cell": {"a": 7.736, "b": 4.187, "c": 13.494, "beta": 88.75}, "sites": [["Pu", "2e", 0.0643, 0.25, 0.1531], ["Pu", "2e", 0.5585, 0.25, 0.6553], ["Br", "2e", 0.1683, 0.25, 0.7715], ["Br", "2e", 0.1535, 0.25, 0.3701], ["Br", "2e", 0.45, 0.25, 0.1791], ["Br", "2e", 0.6657, 0.25, 0.4354], ["Br", "2e", 0.8027, 0.25, 0.9856]], "relaxed_in": "r²SCAN+rVV10", "starting_structure": "a guess, made by putting other elements into another crystal's structure, and relaxing or resizing it with learned potentials"}, "values": {"magnetic_order": "ferromagnetic", "kind_of_order_is_decided_in_this_method": true, "net_moment_μB_per_formula_unit": 11.0, "magnetisation_T": 0.59, "site_moments_μB": {"Pu1": 5.14, "Pu2": 5.22, "Br1": -0.03, "Br2": -0.04, "Br3": -0.03, "Br4": -0.03, "Br5": -0.03}, "spin_polarisation_at_fermi_level_percent": 100, "whole_band_gap_of_the_insulating_spin_eV": 4.21, "with_spin_orbit": {"sizes_of_spin_moments_μB": {"Pu": 5.01}, "net_spin_moment_μB_per_formula_unit": 10.72}, "without_it_on_the_same_k_points": {"sizes_of_spin_moments_μB": {"Pu": 5.18}, "net_spin_moment_μB_per_formula_unit": 11.0}, "list_of_orders": [{"order": "parallel spins", "energy_meV_per_magnetic_atom": 0}, {"order": "spins opposed in none of the Pu1–Pu1 pairs at 4.19 Å, none of the Pu1–Pu2 pairs at 4.46 Å, none of the Pu1–Pu1 pairs at 4.76 Å, none of the Pu2–Pu2 pairs at 4.79 Å and all of the Pu1–Pu2 pairs at 5.81 Å", "energy_meV_per_magnetic_atom": 7.1}, {"order": "spins opposed in none of the Pu1–Pu1 pairs at 4.19 Å, none of the Pu1–Pu2 pairs at 4.46 Å, all of the Pu1–Pu1 pairs at 4.76 Å, none of the Pu2–Pu2 pairs at 4.79 Å and all of the Pu1–Pu2 pairs at 5.81 Å", "energy_meV_per_magnetic_atom": 10.5}, {"order": "spins opposed in all of the Pu1–Pu1 pairs at 4.19 Å, half of the Pu1–Pu2 pairs at 4.46 Å, half of the Pu1–Pu1 pairs at 4.76 Å, half of the Pu2–Pu2 pairs at 4.79 Å and half of the Pu1–Pu2 pairs at 5.81 Å", "energy_meV_per_magnetic_atom": 36}]}, "ground_state": {"method": "r²SCAN+rVV10", "program": "dft", "energy_above_hull_meV_per_atom": 0}, "notes_on_the_results": {"notes": ["By their coarse meshes of k-points, the list's energies can be several meV off.", "The crystal's strongest bonds, judged by their lengths, formed layers before its relaxation, and now form a three-dimensional network.", "This is the lowest state found from 23 collinear starts. The list's distances and energies, per Pu, are from rougher runs with fewer k-points, on the structure relaxed from parallel spins. With the full k-points, and relaxed only where that promised a gain, the best other state of short period lies 7.1 meV per Pu higher. An order that turns over less often, as with two layers up and two down, or unevenly, as with one spin in four, lies closer to parallel spins, at +6.4 meV per Pu with the full k-points, but isn't counted as the best other state. The list leaves out further states, from +13.2 up.", "It is a half-metal, with its gap in the minority spin. DFT can miss strong correlation in the 5f bands of plutonium, so the real states at the Fermi level may be quite different.", "Spin–orbit coupling takes the ground state's density of states at the Fermi level from 0.86 to 1.19 per eV per atom. So large a change may come from a sharp peak, and is then unreliable."]}}